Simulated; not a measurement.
{"formula": "YNbIr2Sb2", "space_group": "Pmn2_1", "property": "infrared spectrum", "method": {"name": "r²SCAN, from the harmonic vibrations at Γ and the Born charges", "program": "dft", "known_error": "In our tests of r²SCAN on 200 measured infrared and Raman lines of 41 crystals, half of the frequencies were within 1.6% and nine in ten within 7%, soft ones worst, but no intensity was compared with a measurement."}, "notes": ["By symmetry, the optical modes are 6A2, seen in Raman spectra alone; and 11A1 + 5B1 + 11B2, seen in both Raman and infrared spectra.", "Only a few kinds of bond are examined in naming a mode's motion, so it may also stretch others.", "The lines are at their harmonic, transverse frequencies. Stability away from Γ wasn't calculated. Intensities are areas, averaged over directions and for a mole of the formula as it's written. A relative one has the largest as 100, and is null where symmetry forbids the line. Brackets give the direction of the field that is absorbed. Only the main shares of the kinetic energy are given.", "The values leave out spin–orbit coupling."], "caution": "Some of these results are doubtful; see the notes after them.", "structure": {"cell": {"a": 4.496, "b": 9.027, "c": 6.358}, "sites": [["Y", "2a", 0, 0.1243, 0], ["Nb", "2a", 0, 0.6198, 0.0139], ["Ir", "2a", 0, 0.3901, 0.2745], ["Ir", "2a", 0, 0.8498, 0.2322], ["Sb", "2a", 0, 0.1281, 0.4955], ["Sb", "2a", 0, 0.6262, 0.5212]], "relaxed_in": "r²SCAN", "starting_structure": "a calculated one from the Open Quantum Materials Database"}, "values": {"infrared_active_lines": 27, "strongest_line_cm-1": 183, "its_intensity_km_per_mol": 254, "total_intensity_km_per_mol": 1492, "highest_polar_longitudinal_frequency_cm-1": 255, "lines": [{"frequency_cm-1": 71, "symmetry": "B2 (∥ b)", "relative_intensity": 8, "raman_active": true, "kinetic_energy": "Ir 46%, Sb 34%, Y 18%"}, {"frequency_cm-1": 81, "symmetry": "A2", "relative_intensity": null, "raman_active": true, "kinetic_energy": "Ir 70%, Sb 22%"}, {"frequency_cm-1": 85, "symmetry": "B1 (∥ a)", "relative_intensity": 2, "raman_active": true, "kinetic_energy": "Ir 70%, Sb 18%"}, {"frequency_cm-1": 90, "symmetry": "A1 (∥ c)", "relative_intensity": 2, "raman_active": true, "kinetic_energy": "Ir 48%, Sb 34%"}, {"frequency_cm-1": 106, "symmetry": "A1 (∥ c)", "relative_intensity": 2, "raman_active": true, "kinetic_energy": "Ir 54%, Sb 30%"}, {"frequency_cm-1": 106, "symmetry": "A2", "relative_intensity": null, "raman_active": true, "kinetic_energy": "Ir 73%, Sb 22%"}, {"frequency_cm-1": 110, "symmetry": "A1 (∥ c)", "relative_intensity": 0, "raman_active": true, "kinetic_energy": "Ir 67%, Sb 30%"}, {"frequency_cm-1": 114, "symmetry": "B2 (∥ b)", "relative_intensity": 0, "raman_active": true, "kinetic_energy": "Sb 52%, Ir 31%"}, {"frequency_cm-1": 131, "symmetry": "B2 (∥ b)", "relative_intensity": 3, "raman_active": true, "kinetic_energy": "Ir 59%, Sb 33%"}, {"frequency_cm-1": 134, "symmetry": "A2", "relative_intensity": null, "raman_active": true, "kinetic_energy": "Sb 45%, Y 20%, Ir 20%", "motion": "stretches Ir–Sb"}, {"frequency_cm-1": 134, "symmetry": "B2 (∥ b)", "relative_intensity": 7, "raman_active": true, "kinetic_energy": "Sb 50%, Ir 39%", "motion": "stretches Ir–Sb"}, {"frequency_cm-1": 138, "symmetry": "A1 (∥ c)", "relative_intensity": 3, "raman_active": true, "kinetic_energy": "Ir 50%, Sb 41%", "motion": "stretches Ir–Sb"}, {"frequency_cm-1": 147, "symmetry": "A1 (∥ c)", "relative_intensity": 16, "raman_active": true, "kinetic_energy": "Ir 43%, Sb 27%, Y 26%", "motion": "stretches Ir–Sb"}, {"frequency_cm-1": 151, "symmetry": "B1 (∥ a)", "relative_intensity": 13, "raman_active": true, "kinetic_energy": "Sb 68%", "motion": "stretches Ir–Sb"}, {"frequency_cm-1": 154, "symmetry": "B2 (∥ b)", "relative_intensity": 9, "raman_active": true, "kinetic_energy": "Ir 70%, Sb 25%", "motion": "stretches Ir–Sb"}, {"frequency_cm-1": 160, "symmetry": "A1 (∥ c)", "relative_intensity": 25, "raman_active": true, "kinetic_energy": "Sb 72%, Ir 22%", "motion": "stretches Ir–Sb"}, {"frequency_cm-1": 160, "symmetry": "A2", "relative_intensity": null, "raman_active": true, "kinetic_energy": "Sb 69%", "motion": "stretches Ir–Sb"}, {"frequency_cm-1": 161, "symmetry": "B2 (∥ b)", "relative_intensity": 37, "raman_active": true, "kinetic_energy": "Ir 45%, Sb 41%", "motion": "stretches Ir–Sb"}, {"frequency_cm-1": 176, "symmetry": "B1 (∥ a)", "relative_intensity": 51, "raman_active": true, "kinetic_energy": "Sb 68%, Ir 30%", "motion": "stretches Ir–Sb"}, {"frequency_cm-1": 179, "symmetry": "B2 (∥ b)", "relative_intensity": 41, "raman_active": true, "kinetic_energy": "Sb 35%, Ir 35%, Y 24%", "motion": "stretches Ir–Sb"}, {"frequency_cm-1": 181, "symmetry": "A1 (∥ c)", "relative_intensity": 43, "raman_active": true, "kinetic_energy": "Sb 62%, Ir 29%", "motion": "stretches Ir–Sb"}, {"frequency_cm-1": 183, "symmetry": "B1 (∥ a)", "relative_intensity": 100, "raman_active": true, "kinetic_energy": "Nb 68%, Ir 27%"}, {"frequency_cm-1": 194, "symmetry": "A2", "relative_intensity": null, "raman_active": true, "kinetic_energy": "Nb 47%, Ir 24%, Y 17%"}, {"frequency_cm-1": 196, "symmetry": "B2 (∥ b)", "relative_intensity": 16, "raman_active": true, "kinetic_energy": "Y 52%, Sb 33%"}, {"frequency_cm-1": 197, "symmetry": "A1 (∥ c)", "relative_intensity": 94, "raman_active": true, "kinetic_energy": "Nb 64%, Ir 18%"}, {"frequency_cm-1": 201, "symmetry": "B1 (∥ a)", "relative_intensity": 34, "raman_active": true, "kinetic_energy": "Y 73%, Ir 15%"}, {"frequency_cm-1": 209, "symmetry": "A1 (∥ c)", "relative_intensity": 4, "raman_active": true, "kinetic_energy": "Y 67%, Sb 24%"}, {"frequency_cm-1": 215, "symmetry": "A1 (∥ c)", "relative_intensity": 0, "raman_active": true, "kinetic_energy": "Y 43%, Sb 36%, Nb 17%"}, {"frequency_cm-1": 215, "symmetry": "A2", "relative_intensity": null, "raman_active": true, "kinetic_energy": "Y 43%, Sb 30%, Nb 20%"}, {"frequency_cm-1": 221, "symmetry": "B2 (∥ b)", "relative_intensity": 11, "raman_active": true, "kinetic_energy": "Y 50%, Sb 28%, Nb 18%"}, {"frequency_cm-1": 229, "symmetry": "B2 (∥ b)", "relative_intensity": 24, "raman_active": true, "kinetic_energy": "Nb 54%, Sb 28%"}, {"frequency_cm-1": 249, "symmetry": "B2 (∥ b)", "relative_intensity": 34, "raman_active": true, "kinetic_energy": "Nb 66%"}, {"frequency_cm-1": 250, "symmetry": "A1 (∥ c)", "relative_intensity": 7, "raman_active": true, "kinetic_energy": "Nb 78%"}]}, "ground_state": {"method": "r²SCAN", "program": "dft", "energy_above_hull_meV_per_atom": 0, "magnetic_order": "none"}, "notes_on_the_results": {"notes": ["The second strongest line, at 197 cm⁻¹, is 94% as strong as the strongest, so a small error could make them change places.", "The Born charges, as means over directions and each element's atoms, are 2.43 for Y, 3.36 for Nb, −4.88 for Ir and 1.99 for Sb. A line's dipole needn't follow from the mean Born charges, since their principal values run from −5.89 to −3.88 for Ir and from 1.37 to 2.62 for Sb.", "The remaining notes are on the crystal's structure and ground state.", "Without spin–orbit coupling, a narrow gap in r²SCAN of a compound of Sb, Te, Hg or Tl can be too wide as well as too narrow."]}, "run_times": {"this_property": ["r²SCAN DFPT Γ-point phonons, permittivity and Born charges with their ground state (12 atoms, 96 k-points, further k-points of its own for the field's response): 2.4 min on 16 vCPUs (Intel Xeon)."]}}